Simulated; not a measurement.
{"formula": "Th2(BO4)(PO4)", "space_group": "P2_1/c", "property": "electric field gradients and quadrupole couplings", "method": {"name": "r²SCAN", "program": "dft", "known_error": "In our tests on 74 crystals, 83 quadrupole couplings of various elements lay typically 10% from the measured ones, and within 25% four times in five, though small ones can be far off."}, "notes": ["The gradients are for atoms at rest. Vzz is the tensor's principal value of largest size. A coupling is the size of eQVzz/h, for the isotope's tabulated quadrupole moment Q (Stone, IAEA, INDC(NDS)-0833, 2021). A site's number counts its element's sites in the structure's order.", "Spin–orbit coupling is left out, which can move the gradients at and beside Th. In our tests it moved some heavy elements' by next to nothing, and Bi's in Bi₂Se₃ by over half.", "We haven't compared a gradient at Th1 and Th2 with measurement, so the known error doesn't cover it.", "The remaining notes are on the crystal's structure and ground state.", "The gap in r²SCAN is typically 20 to 30% too narrow, by our tests."], "caution": "Some of these results are doubtful; see the notes after them.", "structure": {"cell": {"a": 8.522, "b": 7.947, "c": 8.269, "beta": 103.49}, "sites": [["Th", "4e", 0.186, 0.1943, 0.0453], ["Th", "4e", 0.2393, 0.6835, 0.9231], ["B", "4e", 0.0317, 0.5586, 0.2165], ["P", "4e", 0.4559, 0.0452, 0.7829], ["O", "4e", 0.0553, 0.1065, 0.6511], ["O", "4e", 0.089, 0.5627, 0.4005], ["O", "4e", 0.1101, 0.6999, 0.1511], ["O", "4e", 0.144, 0.0877, 0.3222], ["O", "4e", 0.3591, 0.5754, 0.6754], ["O", "4e", 0.366, 0.19, 0.844], ["O", "4e", 0.3878, 0.0457, 0.5924], ["O", "4e", 0.4304, 0.6253, 0.3563]], "relaxed_in": "r²SCAN", "starting_structure": "a measured one from the Crystallography Open Database"}, "values": {"sites": {"Th1": {"Vzz_1e21_V_per_m2": 46.6, "asymmetry": 0.69, "isotope": "229Th", "quadrupole_coupling_size_MHz": 3503, "highest_NQR_line_MHz": 976}, "Th2": {"Vzz_1e21_V_per_m2": -38.2, "asymmetry": 0.88, "isotope": "229Th", "quadrupole_coupling_size_MHz": 2869, "highest_NQR_line_MHz": 773}, "B": {"Vzz_1e21_V_per_m2": -0.172, "asymmetry": 0.94, "Vzz_axis": "at 32° to its shortest bond (to O)", "isotope": "11B", "quadrupole_coupling_size_MHz": 0.169, "highest_NQR_line_MHz": 0.096}, "P": {"Vzz_1e21_V_per_m2": -1.19, "asymmetry": 0.37}, "O1": {"Vzz_1e21_V_per_m2": 5.79, "asymmetry": 0.59, "isotope": "17O", "quadrupole_coupling_size_MHz": 3.58, "highest_NQR_line_MHz": 1.01}, "O2": {"Vzz_1e21_V_per_m2": 3.8, "asymmetry": 0.51, "isotope": "17O", "quadrupole_coupling_size_MHz": 2.35, "highest_NQR_line_MHz": 0.675}, "O3": {"Vzz_1e21_V_per_m2": 4.72, "asymmetry": 0.25, "isotope": "17O", "quadrupole_coupling_size_MHz": 2.92, "highest_NQR_line_MHz": 0.865}, "O4": {"Vzz_1e21_V_per_m2": 2.93, "asymmetry": 0.61, "isotope": "17O", "quadrupole_coupling_size_MHz": 1.81, "highest_NQR_line_MHz": 0.512}, "O5": {"Vzz_1e21_V_per_m2": 7.86, "asymmetry": 0.08, "isotope": "17O", "quadrupole_coupling_size_MHz": 4.86, "highest_NQR_line_MHz": 1.46}, "O6": {"Vzz_1e21_V_per_m2": 7.67, "asymmetry": 0.33, "isotope": "17O", "quadrupole_coupling_size_MHz": 4.75, "highest_NQR_line_MHz": 1.39}, "O7": {"Vzz_1e21_V_per_m2": 7.43, "asymmetry": 0.17, "isotope": "17O", "quadrupole_coupling_size_MHz": 4.6, "highest_NQR_line_MHz": 1.37}, "O8": {"Vzz_1e21_V_per_m2": 8.34, "asymmetry": 0.2, "isotope": "17O", "quadrupole_coupling_size_MHz": 5.17, "highest_NQR_line_MHz": 1.54}}}, "ground_state": {"method": "r²SCAN", "program": "dft", "energy_above_hull_meV_per_atom": 0, "magnetic_order": "none"}, "notes_on_the_results": {"notes": ["By Löwdin's projections, B's p orbital along the axis of Vzz holds 0.62 electrons, and the two across it 0.60 each on average. These counts move charge from anions to cations, so they compare only between sites with like neighbours, and to about 0.03 electron. In our tests an imbalance of under 0.2 electron followed the gradient poorly.", "Where the asymmetry is near 1, Vzz's sign and axis say little."]}, "run_times": {"this_property": ["r²SCAN single point with electric field gradients (48 atoms, 80 k-points): 24 s on 16 vCPUs (AMD EPYC).", "r²SCAN single point (48 atoms, 80 k-points): 48 s on 16 vCPUs (AMD EPYC).", "Together these used 19 vCPU-minutes."]}}